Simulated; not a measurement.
{"formula": "TeS2", "space_group": "Pbcn", "property": "relaxed structure and formation energy", "method": {"name": "r²SCAN+rVV10", "program": "our DFT code", "known_error": "On crystals of molecules or chains in our tests, it missed measured formation enthalpies by 0.07 eV per atom and volumes by 3% on average. Its competing phases and elements may have used any of our builds. Put on one zero, their energies agreed within 0.13 meV per atom in nine of ten, but about one magnetic run in fifty ended in another state."}, "notes": ["A learned potential took the relaxation's first steps, and DFT finished it. No distortion of lower symmetry was looked for, except any that an order of spins or orbitals brings, so the crystal may be unstable against one.", "The values with spin–orbit coupling rest on a further run, with no atom moved. All the others leave it out. In our tests on six compounds, our DFT code and VASP differed by 0.01 eV per atom on average in the coupling's effect on the formation energy.", "The hull is built from a list of measured and predicted phases of these elements, in the same method. Most of those were relaxed by a learned potential and then loosely by DFT, which in a few left the potential's cell as it was.", "The formation energy is relative to trigonal Te and orthorhombic S₈.", "The gap in r²SCAN+rVV10 is typically 20 to 30% too narrow, by our tests."], "caution": "Some of these results are doubtful; see the notes after them.", "values": {"formation_energy_eV_per_atom": 0.083, "energy_above_hull_meV_per_atom": 83, "cohesive_energy_eV_per_atom": 2.8, "band_gap_eV": 1.54, "gap_is_direct": true, "least_direct_gap_eV": 1.54, "density_g_per_cm3": 3.71, "volume_Å3_per_atom": 28.57, "magnetic_order": "none", "formation_energy_with_spin_orbit_eV_per_atom": 0.094, "band_gap_with_spin_orbit_eV": 1.49, "least_direct_gap_with_spin_orbit_eV": 1.49, "dimensions_of_bonding": 1, "is_polar": false, "nearest_neighbours_Å": {"Te–S": 2.38}, "neighbours": {"Te": "4 S (2 at 2.38 and 2 at 2.65 Å)", "S": "2 Te at 2.38 and 2.65 Å (93° apart)"}, "lowest_mixture_of_other_formulas": [{"formula": "S", "share_of_atoms": 0.667}, {"formula": "Te", "share_of_atoms": 0.333}], "energy_above_that_mixture_meV_per_atom": 83}, "structure": {"cell": {"a": 6.554, "b": 7.991, "c": 6.546}, "sites": [["Te", "4c", 0, 0.1032, 0.25], ["S", "8d", 0.237, 0.0727, 0.5762]], "relaxed_in": "r²SCAN+rVV10", "before_relaxation": {"source": "a calculated one from the Open Quantum Materials Database", "space_group": "Pbcn", "cell": {"a": 6.604, "b": 8.207, "c": 6.616}, "sites": [["Te", "4c", 0, 0.0995, 0.25], ["S", "8d", 0.2368, 0.0723, 0.5751]]}}, "notes_on_the_results": {"notes": ["In a separate calculation of its elastic constants at 0 K, a strain lowered the structure's energy, so it came out mechanically unstable. These values are for it undistorted.", "Through its 4 S, Te shares edges with 2 Te.", "The strongest bonds, judged by their lengths, form chains, and the shortest contact between those is Te–S at 3.31 Å.", "Another structure of this formula, one built by analogy with a form of TeSe₂, in space group C2, lies 30 meV per atom below the crystal. That structure has a formation energy of 0.053 eV per atom and 26.9 Å³ per atom, and is listed with 3 atoms in its primitive cell. On its own mesh of k-points, that structure's gap is 1.4 eV in r²SCAN+rVV10.", "No moments survive from a start with parallel spins.", "The band gap is direct, at Γ."]}, "run_times": {"relaxation_and_ground_state": ["The learned potential PET-MAD, first guess at the structure, which DFT may not use (12 atoms): 11 s on 4 vCPUs (Intel Xeon).", "Our DFT code, r²SCAN+rVV10 single point, 2 runs (12 atoms): 8 s (3×3×3 k-mesh) and 17 s (36 k-points, spin-polarised) on 4 vCPUs (AMD EPYC).", "Our DFT code, r²SCAN+rVV10 relaxation, 3 runs (12 atoms): from 7 s (36 k-points, 2 steps) to 17 s (36 k-points, 10 steps) on 16 vCPUs (AMD EPYC), summing to 31 s.", "Our DFT code, r²SCAN+rVV10 single point with band energies (12 atoms, 36 k-points, bands at 66 k-points): 11 s on 16 vCPUs (AMD EPYC).", "Our DFT code, r²SCAN+rVV10 single point with band energies, 2 runs (12 atoms, 36 k-points): 11 s (bands at 15 k-points) and 12 s (bands at 19 k-points) on 4 vCPUs (AMD EPYC).", "Our DFT code, r²SCAN+rVV10+SOC single point with band energies (12 atoms, 3×3×3 k-mesh, bands at 13 k-points): 11 s on 16 vCPUs (AMD EPYC).", "Together these used 18 vCPU-minutes."]}}